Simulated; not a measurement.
{"material": "amorphous Mg₀.₉Ba₀.₁O₁ on monolayer MoS₂", "family": "amorphous insulators on monolayer channels", "design": {"channel": "MoS2", "host": "Mg", "guest": "Ba", "share": 0.1, "nitrogen": 0}, "what": "one periodic stack of amorphous Mg₀.₉Ba₀.₁O₁ and monolayer MoS₂, with two interfaces", "formula": "Ba7Mg63Mo12H8O74S24", "method": "A stack is periodic, with one perfect trigonal prismatic sheet of 12 formula units between the two faces of a film of the insulator. The film was melted and quenched alone by the learned potential PET-MAD, with every mass set to 25 u, and four hydrogens on each face, which extra anions balance (two H₂O in an oxide). Restraints kept it within 21 Å, the anions apart, and each hydrogen on an anion near its face. That potential, with D3's dispersion, laid the sheet on the film and set the stack's height. Then r²SCAN+rVV10 relaxed its atoms for up to about eight steps at Γ, and r²SCAN at one other k-point lined up the sheet and the film's middle by the potentials at their atoms. The insulator's edges are medians over 6 cells of the glass alone, which PET-MAD quenched and r²SCAN relaxed. They are from PBE0 with 1/ε∞ of exact exchange, in one snapshot of PET-MAD's zero-point and 300 K vibrations. The sheet is cut from the 2H crystal, as r²SCAN+rVV10 relaxes that. Its edges are the free sheet's in HSE06, each moved as spin–orbit coupling moves r²SCAN's. The code is our DFT code, but for the crystal, the spin–orbit shifts and the glass's ε∞, which are VASP's.", "check_against_measurements": {"summary": "This method failed its check, against 20 barriers for holes by photoemission on MoS₂ and WS₂ of one or more layers. A change of insulator was 1.31 eV off (root mean square), where 0.5 was allowed and predicting no change gives 1.28. The values were 1.0 eV off, and the worst, one each of TiO₂ and ZnO, 2.5 eV. Three changes of channel on silica were 0.95 eV off, against 0.57. Six conduction edges by internal photoemission were from 0.4 eV too low to 1.4 eV too high. These figures are from before hydrogen was tethered to the anions in the melt. The channel's gap, which the barrier for electrons subtracts, is unchecked, as are the density, the permittivity and the bonds.", "properties": {}}, "caveats": ["The barriers rest on the dipoles of the film's faces, which the potential and the assumed amount of hydrogen set, and the standard errors leave that out. The potential feels no long-range field, and nothing keeps a film unpolarised. So a stack's barriers are for the film's middle, between faces whose own can differ by 2 eV. An insulator that is grown on a sheet may meet it quite differently, and its screening of the sheet's gap isn't included.", "A stack has a gap if r²SCAN gives it over 0.3 eV at its one k-point. The others are averaged in, and the mean is unsound if they are the majority.", "By our own rule, a cell is partly crystallised if its cations' strongest Bragg peak is over half a perfect crystal's. Glassy ones have 0.15 to 0.4 of it, and some lie between.", "The hybrid's gaps of these glasses can miss those of real films by about 2 eV either way. Silica's is 9.9 eV against a measured 8.9 (Afanas'ev and Stesmans, 2000).", "The quick quench leaves defects in some films, such as molecules of water, or silicon with under four anions."], "this_stack": {"electron_barrier_ev": 3.219, "hole_barrier_ev": 0.211, "r2scan_gap_at_one_k_point_ev": 0.469}, "mean_of_all_stacks": {"electron_barrier_ev": 3.234, "hole_barrier_ev": 0.196, "percent_with_a_gap": 68.75}, "partly_crystallised": false, "strongest_bragg_peak_of_the_cations": 0.219, "closest_pair_across_without_hydrogen": {"atoms": "S–O", "angstrom": 2.82}, "hydrogens_on_no_anion": 0, "oxygens_with_two_or_more_hydrogens": 0, "quench_ps": 15.3, "structure_from_learned_potential": {"lattice_angstrom": [[11.0, 0.0, 0.0], [-5.5, 9.526, 0.0], [0.0, 0.0, 26.569]], "sites_fractional": [["Mo", 0.1482, 0.6666, 0.0594], ["S", 0.8159, 0.3333, 0.0012], ["S", 0.8156, 0.3344, 0.1172], ["Mo", 0.3149, 0.9991, 0.0591], ["S", 0.9828, 0.6677, 0.0008], ["S", 0.981, 0.6668, 0.1177], ["Mo", 0.1495, 0.1676, 0.0589], ["S", 0.8158, 0.8335, 0.0014], ["S", 0.8139, 0.8321, 0.1177], ["Mo", 0.3146, 0.4997, 0.0588], ["S", 0.9812, 0.1663, 0.0011], ["S", 0.983, 0.1677, 0.1175], ["Mo", 0.4798, 0.8321, 0.0595], ["S", 0.1475, 0.4997, 0.0005], ["S", 0.1489, 0.5007, 0.1177], ["Mo", 0.4801, 0.3332, 0.058], ["S", 0.1479, 0.9999, 0.0007], ["S", 0.1485, 0.0009, 0.1172], ["Mo", 0.6466, 0.6667, 0.0586], ["S", 0.314, 0.3336, 0.9998], ["S", 0.3154, 0.3337, 0.1171], ["Mo", 0.8144, 0.9995, 0.0598], ["S", 0.4807, 0.6671, 0.0003], ["S", 0.4804, 0.6658, 0.1175], ["Mo", 0.648, 0.1667, 0.0594], ["S", 0.3138, 0.8318, 0.0006], ["S", 0.314, 0.8328, 0.1181], ["Mo", 0.8147, 0.5009, 0.0587], ["S", 0.4815, 0.1657, 0.0005], ["S", 0.4828, 0.169, 0.1168], ["Mo", 0.9817, 0.833, 0.0594], ["S", 0.6477, 0.5003, 0.9999], ["S", 0.6455, 0.5001, 0.1154], ["Mo", 0.9829, 0.3342, 0.0593], ["S", 0.6474, 0.0002, 0.0019], ["S", 0.647, 1.0, 0.1181], ["O", 0.5228, 0.3083, 0.4105], ["Mg", 0.456, 0.1293, 0.8544], ["O", 0.9528, 0.3109, 0.4932], ["Mg", 0.8262, 0.4809, 0.664], ["O", 0.9584, 0.4995, 0.2895], ["O", 0.5622, 0.852, 0.6065], ["O", 0.2639, 0.9677, 0.7177], ["Ba", 0.6202, 0.7028, 0.2934], ["Mg", 0.9641, 0.3031, 0.6868], ["O", 0.9369, 0.5533, 0.5817], ["Mg", 0.5688, 0.2202, 0.5722], ["O", 0.7292, 0.4462, 0.5015], ["O", 0.2341, 0.3369, 0.4778], ["Mg", 0.5503, 0.8648, 0.8473], ["O", 0.5485, 0.6781, 0.8376], ["O", 0.7609, 0.2329, 0.3488], ["Mg", 0.7497, 0.538, 0.5671], ["Ba", 0.1761, 0.7225, 0.8412], ["Mg", 0.3292, 0.1133, 0.6631], ["O", 0.2134, 0.7344, 0.6235], ["Mg", 0.6188, 0.4237, 0.3511], ["O", 0.4402, 0.2252, 0.5227], ["O", 0.7225, 0.9102, 0.8971], ["O", 0.8024, 0.5443, 0.3828], ["O", 0.1107, 0.1, 0.757], ["O", 0.6506, 0.8546, 0.3765], ["O", 0.0325, 0.8463, 0.6376], ["Mg", 0.1646, 0.655, 0.4129], ["O", 0.7355, 0.3343, 0.7218], ["Mg", 0.9321, 0.4533, 0.7592], ["Mg", 0.1226, 0.7747, 0.6878], ["Mg", 0.3279, 0.3975, 0.7169], ["O", 0.3945, 0.4909, 0.5695], ["Mg", 0.4414, 0.8156, 0.3584], ["Mg", 0.2472, 0.3636, 0.6198], ["Mg", 0.5584, 0.741, 0.4399], ["Mg", 0.939, 0.7318, 0.354], ["O", 0.2219, 0.0749, 0.3208], ["O", 0.7316, 0.706, 0.5862], ["Mg", 0.8151, 0.6544, 0.7615], ["O", 0.9136, 0.111, 0.4187], ["O", 0.713, 0.0079, 0.8067], ["O", 0.5179, 0.1383, 0.7848], ["O", 0.2442, 0.3498, 0.2721], ["O", 0.3789, 0.2607, 0.8357], ["Mg", 0.3809, 0.0657, 0.2902], ["O", 0.0706, 0.6485, 0.4773], ["Mg", 0.1822, 0.132, 0.8525], ["Mg", 0.3137, 0.1326, 0.7693], ["Mg", 0.4158, 0.3931, 0.5133], ["Mg", 0.4238, 0.9303, 0.4549], ["Mg", 0.157, 0.6636, 0.2972], ["O", 0.6384, 0.2872, 0.8872], ["O", 0.3774, 0.7432, 0.4288], ["O", 0.2612, 0.9533, 0.4466], ["Mg", 0.846, 0.9084, 0.4229], ["O", 0.6595, 0.5024, 0.8007], ["Mg", 0.8971, 0.0304, 0.7896], ["O", 0.3988, 0.9093, 0.5318], ["Mg", 0.5943, 0.9568, 0.5416], ["Mg", 0.5864, 0.2612, 0.4713], ["O", 0.013, 0.909, 0.3947], ["Mg", 0.587, 0.3301, 0.7631], ["Mg", 0.061, 0.1034, 0.6861], ["O", 0.7531, 0.605, 0.6909], ["O", 0.3934, 0.806, 0.7911], ["O", 0.2117, 0.9797, 0.8285], ["Mg", 0.5654, 0.1637, 0.3736], ["Mg", 0.0625, 0.0046, 0.5885], ["Mg", 0.4616, 0.4732, 0.826], ["O", 0.8625, 0.8352, 0.794], ["O", 0.0324, 0.1686, 0.8435], ["O", 0.6751, 0.8974, 0.489], ["O", 0.0159, 0.7065, 0.7539], ["O", 0.3055, 0.4452, 0.7824], ["O", 0.0042, 0.4998, 0.6861], ["O", 0.523, 0.5503, 0.4598], ["O", 0.1179, 0.7535, 0.2393], ["O", 0.1236, 0.7446, 0.3583], ["O", 0.3321, 0.6618, 0.3124], ["Mg", 0.6351, 0.1879, 0.6677], ["O", 0.8664, 0.7442, 0.2883], ["Mg", 0.9083, 0.4345, 0.3593], ["Mg", 0.394, 0.3903, 0.4131], ["O", 0.8077, 0.1947, 0.6416], ["Mg", 0.0689, 0.0936, 0.3587], ["O", 0.9193, 0.0577, 0.3092], ["Mg", 0.3003, 0.0246, 0.5151], ["Mg", 0.7092, 0.1437, 0.7613], ["O", 0.8381, 0.7661, 0.4714], ["O", 0.7437, 0.4833, 0.2218], ["Mg", 0.0812, 0.3076, 0.4246], ["O", 0.9251, 0.255, 0.7584], ["Ba", 0.8408, 0.1971, 0.8814], ["Mg", 0.4246, 0.9581, 0.7483], ["O", 0.9367, 0.0636, 0.5547], ["Mg", 0.7965, 0.0749, 0.3567], ["O", 0.8575, 0.9551, 0.6801], ["O", 0.4638, 0.0863, 0.6259], ["O", 0.4798, 0.4855, 0.3443], ["O", 0.1434, 0.3132, 0.6874], ["O", 0.2147, 0.2932, 0.3738], ["Ba", 0.548, 0.7391, 0.7455], ["Mg", 0.3987, 0.8891, 0.6087], ["Mg", 0.8763, 0.2225, 0.5735], ["O", 0.1054, 0.9126, 0.5357], ["Mg", 0.917, 0.6262, 0.2503], ["Mg", 0.7131, 0.9902, 0.6548], ["Mg", 0.0783, 0.2471, 0.5235], ["Mg", 0.7448, 0.7657, 0.8567], ["Mg", 0.3467, 0.2862, 0.3163], ["Mg", 0.5678, 0.4514, 0.668], ["O", 0.0907, 0.3754, 0.5848], ["O", 0.9252, 0.4661, 0.8315], ["Mg", 0.9217, 0.4742, 0.506], ["O", 0.6, 0.1047, 0.4412], ["O", 0.3183, 0.0204, 0.2223], ["Ba", 0.275, 0.5967, 0.5144], ["Mg", 0.8377, 0.7805, 0.652], ["Mg", 0.5332, 0.6555, 0.6062], ["Mg", 0.8008, 0.8535, 0.5299], ["Mg", 0.7662, 0.4769, 0.8566], ["O", 0.4506, 0.5373, 0.6683], ["Mg", 0.1125, 0.291, 0.7823], ["Mg", 0.7179, 0.5673, 0.4488], ["Ba", 0.7538, 0.2723, 0.2546], ["Mg", 0.7782, 0.128, 0.4691], ["O", 0.8174, 0.6546, 0.8903], ["Mg", 0.0505, 0.8267, 0.4653], ["O", 0.5925, 0.0107, 0.7059], ["Ba", 0.0419, 0.9903, 0.2468], ["Mg", 0.0844, 0.5315, 0.6197], ["O", 0.6947, 0.1602, 0.5409], ["Mg", 0.065, 0.9004, 0.7752], ["Mg", 0.243, 0.4626, 0.3337], ["O", 0.2021, 0.1585, 0.6274], ["O", 0.5249, 0.2586, 0.306], ["O", 0.6544, 0.3825, 0.6195], ["O", 0.4312, 0.2862, 0.7127], ["O", 0.0924, 0.465, 0.386], ["Mg", 0.2227, 0.9471, 0.3752], ["O", 0.4583, 0.9604, 0.8854], ["Mg", 0.0764, 0.7587, 0.5796], ["O", 0.4204, 0.9784, 0.3474], ["H", 0.3653, 0.0658, 0.1918], ["H", 0.6867, 0.4836, 0.1948], ["H", 0.2644, 0.3903, 0.2392], ["H", 0.193, 0.8354, 0.2226], ["H", 0.7028, 0.8784, 0.9312], ["H", 0.4722, 0.9652, 0.9211], ["H", 0.6182, 0.2949, 0.9218], ["H", 0.8584, 0.6789, 0.9231]]}, "structure_after_r2scan": {"lattice_angstrom": [[11.0, 0.0, 0.0], [-5.5, 9.526, 0.0], [0.0, 0.0, 26.569]], "sites_fractional": [["Mo", 0.1461, 0.6613, 0.0649], ["S", 0.8132, 0.3284, 0.0057], ["S", 0.8144, 0.3292, 0.1233], ["Mo", 0.3133, 0.9948, 0.065], ["S", 0.9798, 0.6617, 0.006], ["S", 0.9781, 0.6603, 0.1232], ["Mo", 0.1468, 0.1619, 0.0645], ["S", 0.8138, 0.8284, 0.0064], ["S", 0.8132, 0.8281, 0.1239], ["Mo", 0.3133, 0.4953, 0.0647], ["S", 0.9795, 0.161, 0.0057], ["S", 0.9804, 0.162, 0.1237], ["Mo", 0.4795, 0.8284, 0.065], ["S", 0.1469, 0.4955, 0.0058], ["S", 0.1462, 0.4947, 0.1237], ["Mo", 0.4802, 0.3298, 0.0649], ["S", 0.147, 0.9948, 0.0058], ["S", 0.1468, 0.9955, 0.1233], ["Mo", 0.6463, 0.6611, 0.0646], ["S", 0.3135, 0.3289, 0.0058], ["S", 0.3129, 0.3286, 0.1237], ["Mo", 0.8134, 0.9952, 0.065], ["S", 0.48, 0.6623, 0.0059], ["S", 0.4799, 0.6615, 0.1238], ["Mo", 0.6474, 0.1625, 0.0651], ["S", 0.3126, 0.8279, 0.0061], ["S", 0.3124, 0.8273, 0.1238], ["Mo", 0.8117, 0.4946, 0.0645], ["S", 0.4799, 0.1619, 0.0064], ["S", 0.4815, 0.1638, 0.1234], ["Mo", 0.98, 0.8284, 0.0648], ["S", 0.6455, 0.4949, 0.0055], ["S", 0.6467, 0.4951, 0.124], ["Mo", 0.9801, 0.3284, 0.0644], ["S", 0.6465, 0.9959, 0.0065], ["S", 0.6467, 0.9953, 0.124], ["O", 0.5178, 0.3159, 0.406], ["Mg", 0.4556, 0.1277, 0.854], ["O", 0.9585, 0.3152, 0.4879], ["Mg", 0.8291, 0.4794, 0.663], ["O", 0.9749, 0.5052, 0.29], ["O", 0.5688, 0.8546, 0.602], ["O", 0.2643, 0.965, 0.7181], ["Ba", 0.6003, 0.7131, 0.2893], ["Mg", 0.9678, 0.3058, 0.6874], ["O", 0.9403, 0.5526, 0.5794], ["Mg", 0.5731, 0.2202, 0.5695], ["O", 0.7309, 0.4497, 0.4986], ["O", 0.2379, 0.3435, 0.4742], ["Mg", 0.5545, 0.8671, 0.8472], ["O", 0.5506, 0.6779, 0.84], ["O", 0.7623, 0.2371, 0.342], ["Mg", 0.7536, 0.5374, 0.5656], ["Ba", 0.1821, 0.7225, 0.8399], ["Mg", 0.3312, 0.1098, 0.6621], ["O", 0.2195, 0.7328, 0.6208], ["Mg", 0.606, 0.4388, 0.3471], ["O", 0.4435, 0.2301, 0.5206], ["O", 0.7254, 0.9103, 0.9], ["O", 0.795, 0.5464, 0.38], ["O", 0.1128, 0.0992, 0.7583], ["O", 0.6342, 0.8623, 0.3684], ["O", 0.0333, 0.8398, 0.6381], ["Mg", 0.1614, 0.6657, 0.4099], ["O", 0.7405, 0.3325, 0.7208], ["Mg", 0.9366, 0.4587, 0.7598], ["Mg", 0.1239, 0.7668, 0.6875], ["Mg", 0.3329, 0.4009, 0.7151], ["O", 0.3925, 0.4901, 0.569], ["Mg", 0.4344, 0.8318, 0.3539], ["Mg", 0.2426, 0.3566, 0.6174], ["Mg", 0.5545, 0.748, 0.4327], ["Mg", 0.9278, 0.7326, 0.3511], ["O", 0.2095, 0.0844, 0.3146], ["O", 0.7333, 0.7038, 0.5854], ["Mg", 0.8185, 0.6538, 0.7618], ["O", 0.9092, 0.116, 0.4125], ["O", 0.7201, 0.0105, 0.8077], ["O", 0.5206, 0.1394, 0.7845], ["O", 0.2133, 0.3677, 0.2696], ["O", 0.3801, 0.2604, 0.8364], ["Mg", 0.3807, 0.0875, 0.2876], ["O", 0.0724, 0.6507, 0.4758], ["Mg", 0.1832, 0.1297, 0.8499], ["Mg", 0.3193, 0.1341, 0.7681], ["Mg", 0.4184, 0.3994, 0.5114], ["Mg", 0.4221, 0.941, 0.4502], ["Mg", 0.1574, 0.6799, 0.2936], ["O", 0.6367, 0.287, 0.8902], ["O", 0.3741, 0.753, 0.4243], ["O", 0.2539, 0.9574, 0.4443], ["Mg", 0.8562, 0.9213, 0.4279], ["O", 0.6616, 0.5011, 0.8009], ["Mg", 0.9033, 0.0293, 0.7907], ["O", 0.4038, 0.9138, 0.5275], ["Mg", 0.5984, 0.9569, 0.5363], ["Mg", 0.5835, 0.2706, 0.4668], ["O", 0.0003, 0.9166, 0.3859], ["Mg", 0.5927, 0.3313, 0.7612], ["Mg", 0.0639, 0.1036, 0.6866], ["O", 0.7572, 0.6028, 0.6914], ["O", 0.3997, 0.8102, 0.792], ["O", 0.2159, 0.9776, 0.829], ["Mg", 0.5696, 0.1789, 0.3688], ["Mg", 0.0616, 0.0019, 0.5887], ["Mg", 0.4641, 0.472, 0.8259], ["O", 0.8682, 0.8339, 0.7959], ["O", 0.0371, 0.1724, 0.8447], ["O", 0.6858, 0.9031, 0.4825], ["O", 0.0193, 0.7003, 0.7558], ["O", 0.3117, 0.448, 0.7812], ["O", 0.0099, 0.5043, 0.6849], ["O", 0.525, 0.5606, 0.4568], ["O", 0.0933, 0.7371, 0.231], ["O", 0.1187, 0.7561, 0.3545], ["O", 0.3316, 0.6782, 0.307], ["Mg", 0.6386, 0.1863, 0.6661], ["O", 0.8406, 0.7169, 0.2834], ["Mg", 0.9008, 0.4397, 0.3581], ["Mg", 0.384, 0.3941, 0.4113], ["O", 0.8127, 0.194, 0.6416], ["Mg", 0.054, 0.1031, 0.3541], ["O", 0.907, 0.0696, 0.3002], ["Mg", 0.3022, 0.0294, 0.5138], ["Mg", 0.7144, 0.1438, 0.7601], ["O", 0.8497, 0.772, 0.4718], ["O", 0.7533, 0.4241, 0.2134], ["Mg", 0.0753, 0.3155, 0.4224], ["O", 0.9313, 0.2602, 0.7595], ["Ba", 0.8442, 0.2032, 0.8776], ["Mg", 0.4289, 0.9589, 0.7475], ["O", 0.9402, 0.0637, 0.552], ["Mg", 0.7789, 0.0675, 0.3542], ["O", 0.8618, 0.954, 0.6782], ["O", 0.4672, 0.0857, 0.624], ["O", 0.4624, 0.4999, 0.3425], ["O", 0.1466, 0.3134, 0.6868], ["O", 0.2039, 0.2996, 0.3701], ["Ba", 0.551, 0.7378, 0.7455], ["Mg", 0.4033, 0.8899, 0.605], ["Mg", 0.8788, 0.2171, 0.5733], ["O", 0.1114, 0.9129, 0.5369], ["Mg", 0.8933, 0.5927, 0.2491], ["Mg", 0.7164, 0.9886, 0.6531], ["Mg", 0.082, 0.2519, 0.5205], ["Mg", 0.7472, 0.7654, 0.8579], ["Mg", 0.3285, 0.2996, 0.3108], ["Mg", 0.5719, 0.4522, 0.6663], ["O", 0.0897, 0.3722, 0.5822], ["O", 0.9235, 0.4626, 0.8335], ["Mg", 0.9234, 0.4746, 0.5037], ["O", 0.6019, 0.1155, 0.437], ["O", 0.31, 0.9995, 0.2229], ["Ba", 0.2776, 0.6044, 0.5116], ["Mg", 0.839, 0.7768, 0.6517], ["Mg", 0.534, 0.6551, 0.6051], ["Mg", 0.7996, 0.8516, 0.5297], ["Mg", 0.7645, 0.475, 0.8576], ["O", 0.4618, 0.5453, 0.669], ["Mg", 0.1182, 0.2938, 0.7822], ["Mg", 0.7199, 0.5757, 0.4475], ["Ba", 0.8967, 0.275, 0.2557], ["Mg", 0.7794, 0.1381, 0.466], ["O", 0.8057, 0.6463, 0.8952], ["Mg", 0.0541, 0.8242, 0.4683], ["O", 0.5966, 0.0085, 0.7053], ["Ba", 0.0269, 0.9601, 0.2475], ["Mg", 0.0864, 0.5295, 0.6174], ["O", 0.7014, 0.1599, 0.5387], ["Mg", 0.0719, 0.8984, 0.7742], ["Mg", 0.2443, 0.4838, 0.3354], ["O", 0.2027, 0.1548, 0.6275], ["O", 0.507, 0.2855, 0.2985], ["O", 0.6586, 0.3822, 0.618], ["O", 0.4342, 0.2861, 0.7115], ["O", 0.0899, 0.4756, 0.3843], ["Mg", 0.2122, 0.959, 0.3725], ["O", 0.4639, 0.9624, 0.8867], ["Mg", 0.0794, 0.7578, 0.58], ["O", 0.4147, 0.9966, 0.345], ["H", 0.3808, 0.029, 0.1972], ["H", 0.6629, 0.3797, 0.2304], ["H", 0.2552, 0.4318, 0.2419], ["H", 0.1728, 0.824, 0.2185], ["H", 0.6903, 0.8654, 0.932], ["H", 0.49, 0.9766, 0.9217], ["H", 0.6062, 0.3004, 0.9226], ["H", 0.8688, 0.6812, 0.9232]]}, "definitions": "The barrier for holes is the channel's valence edge less the insulator's, and that for electrons is the insulator's conduction edge less the channel's. By our own rule, the glass's valence edge passes over one filled level for every 20 anions, which in oxides usually puts it 0.2 to 0.7 eV under the highest, and with nitrogen can put it further. Its conduction edge passes over up to as many empty levels that are spread over fewer than ten atoms.", "run_times": ["r²SCAN and HSE06 on the channel in our DFT code, 2 runs (3 to 12 atoms): 8 to 30 s each on 16 vCPUs (AMD EPYC, Intel Xeon).", "melt, quench and vibrations of the glass with PET-MAD, 6 runs (126 atoms): 1,960 to 3,613 s each on 4 vCPUs (AMD EPYC).", "r²SCAN relaxation of the glass in our DFT code, 6 runs (126 atoms): 153 to 312 s each on 16 vCPUs (AMD EPYC, Intel Xeon).", "levels of the glass in our DFT code, once with HSE06 and twice with dielectric-dependent PBE0, 6 runs (126 atoms): 444 to 692 s each on 16 vCPUs (AMD EPYC).", "melt and quench of the film with PET-MAD, 16 runs (152 atoms): 1,281 to 3,345 s each on 4 vCPUs (AMD EPYC, Intel Xeon).", "relaxation of the sheet on the film with PET-MAD and D3, 16 runs (188 atoms): 494 to 800 s each on 4 vCPUs (AMD EPYC).", "r²SCAN+rVV10 relaxation of the stack in our DFT code, 16 runs (188 atoms): 93 to 398 s each on 16 vCPUs (AMD EPYC, Intel Xeon)."]}